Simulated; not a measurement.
{"formula": "CsKPdF6", "space_group": "P3m1", "property": "band gap", "method": {"name": "HSE06, without phonons or spin–orbit coupling, but for the values that name the coupling", "program": "dft", "known_error": "We have no test on such crystals, and in our tests on nine compounds of Pd, Pt or Ir without moments, none an oxide, fluoride or chloride, HSE06 missed the measured gap by 0.3 eV on average, either way."}, "notes": ["If this gap lies between the filled and the empty d levels of Pd, excitations within that shell can absorb light far below it."], "values": {"band_gap_eV": 4.57, "gap_type": "direct", "valence_top_at": "M", "conduction_bottom_at": "M", "least_direct_gap_eV": 4.57, "band_gap_with_spin_orbit_eV": 4.51}, "structure": {"cell": {"a": 5.977, "c": 5.056}, "sites": [["Cs", "1a", 0, 0, 0], ["K", "1b", "1/3", "2/3", 0.4691], ["Pd", "1c", "2/3", "1/3", 0.6808], ["F", "3d", 0.511, 0.489, 0.8887], ["F", "3d", 0.8205, 0.1795, 0.4696]], "relaxed_in": "r²SCAN", "starting_structure": "a calculated one from the Alexandria database"}, "ground_state": {"method": "r²SCAN", "program": "dft", "energy_above_hull_meV_per_atom": 21, "band_gap_eV": 2.78, "magnetic_order": "none"}, "notes_on_the_results": {"notes": ["The valence bands are as high at L, to within 0.01 eV.", "The gap with spin–orbit coupling is HSE06's, less the 0.06 eV that the coupling takes from the gap in r²SCAN on this structure."]}, "run_times": {"this_property": ["HSE06 single point with band energies (9 atoms, 80 k-points, bands at 4 k-points): 26 s on 16 vCPUs (Intel Xeon).", "r²SCAN+SOC single point with band energies (9 atoms, 80 k-points, with a search for the band edges over many further k-points): 20 s on 16 vCPUs (Intel Xeon).", "Together these used 12 vCPU-minutes.", "Of these, the runs added for a study of the band edges with spin–orbit coupling (methods run: r²SCAN+SOC) used 5.3 vCPU-minutes.", "A calculation may also rest on runs that weren't added for it."]}}